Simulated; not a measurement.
{"formula": "LiMgHgBi", "space_group": "F-43m", "property": "relaxed structure and formation energy", "method": {"name": "r²SCAN", "program": "dft", "known_error": "On compounds other than oxides and halides in our tests, it missed measured formation enthalpies by 0.06 eV per atom and volumes by 1.6% on average. Its competing phases and elements may have used any of our builds. Put on one zero, their energies agreed within 0.13 meV per atom in nine of ten, but about one magnetic run in fifty ended in another state."}, "notes": ["A learned potential took the relaxation's first steps, and DFT finished it. No distortion of lower symmetry was looked for, except any that an order of spins or orbitals brings, so the crystal may be unstable against one.", "The hull is built from a list of measured and predicted phases of these elements, in the same method. Most of those were relaxed by a learned potential and then loosely by DFT, which in a few left the potential's cell as it was.", "Without spin–orbit coupling, which lowers free atoms of Tl, Pb, Bi and Po, the cohesive energy is too high.", "Our list of phases has no other structure of this formula, so none was compared.", "Without spin–orbit coupling, the gap in r²SCAN of a compound of Pb, Bi or Po can be far wider than the real one, as it is in PbTe and Bi₂Te₃.", "With spin–orbit coupling a gap in r²SCAN is usually too narrow, so it needn't be nearer the real one than the gap without."], "caution": "Some of these results are doubtful; see the notes after them.", "values": {"formation_energy_eV_per_atom": -0.336, "energy_above_hull_meV_per_atom": 70, "cohesive_energy_eV_per_atom": 1.84, "band_gap_eV": 0.23, "gap_is_direct": true, "least_direct_gap_eV": 0.23, "density_g_per_cm3": 8.0, "volume_Å3_per_atom": 22.87, "magnetic_order": "none", "formation_energy_with_spin_orbit_eV_per_atom": -0.333, "band_gap_with_spin_orbit_eV": 0.0, "states_at_fermi_level_with_spin_orbit_per_eV_per_atom": 0.019, "dimensions_of_bonding": 3, "is_polar": false, "nearest_neighbours_Å": {"Li–Bi": 3.1, "Li–Hg": 3.1, "Mg–Hg": 3.1}, "neighbours": {"Li": "4 Hg at 3.10 Å, 4 Bi at 3.10 Å and 6 Mg at 3.58 Å", "Mg": "4 Hg at 3.10 Å, 4 Bi at 3.10 Å and 6 Li at 3.58 Å", "Hg": "4 Li at 3.10 Å, 4 Mg at 3.10 Å and 6 Bi at 3.58 Å", "Bi": "4 Li at 3.10 Å, 4 Mg at 3.10 Å and 6 Hg at 3.58 Å"}, "lowest_mixture_of_other_formulas": [{"formula": "LiMgBi", "space_group": "F-43m", "share_of_atoms": 0.75, "formation_energy_eV_per_atom": -0.541, "structure_is_from": "the Materials Project"}, {"formula": "Hg", "share_of_atoms": 0.25}], "energy_above_that_mixture_meV_per_atom": 70}, "structure": {"cell": {"a": 7.153}, "sites": [["Li", "4a", 0, 0, 0], ["Mg", "4b", 0.5, 0.5, 0.5], ["Hg", "4c", 0.25, 0.25, 0.25], ["Bi", "4d", 0.75, 0.75, 0.75]], "relaxed_in": "r²SCAN", "before_relaxation": {"source": "a calculated one from the Alexandria database", "space_group": "F-43m", "cell": {"a": 7.195}, "sites": [["Li", "4a", 0, 0, 0], ["Mg", "4b", 0.5, 0.5, 0.5], ["Hg", "4c", 0.25, 0.25, 0.25], ["Bi", "4d", 0.75, 0.75, 0.75]]}}, "notes_on_the_results": {"notes": ["The values with spin–orbit coupling rest on a further run, with no atom moved. All the others leave it out. The states at the Fermi level that it has with the coupling are averaged over about 0.1 eV, and the mesh of k-points doesn't resolve so few. The states vary steeply with energy near the Fermi level, so their average can be far from the density at that level itself.", "With a gap as narrow as this crystal's, r²SCAN can put the wrong valley lowest, as it does in Ge.", "The formation energy is relative to bcc Li, hcp Mg, solid Hg and rhombohedral Bi.", "No moments survive from a start with parallel spins.", "The band gap is direct, at a point near k = (0.39, 0.39, 0). Here k is in the reciprocal axes of the conventional cell.", "With spin–orbit coupling it has no gap, as the valence and conduction bands overlap by at least 0.04 eV."]}, "run_times": {"relaxation_and_ground_state": ["The learned potential PET-MAD, first guess at the structure, which DFT may not use (4 atoms): 15 s on 4 vCPUs (Intel Xeon).", "r²SCAN single point, 4 runs (4 atoms): from 3 s (8×8×8 k-mesh) to 4 s (5×5×5 k-mesh) on 4 vCPUs (AMD EPYC), summing to 15 s.", "r²SCAN relaxation (4 atoms, 6×6×6 k-mesh, 4 steps): 7 s on 4 vCPUs (AMD EPYC).", "r²SCAN single point with band energies, 4 runs (4 atoms, 6×6×6 k-mesh): from 3 s (bands at 22 k-points) to 7 s (bands at 70 k-points) on 4 vCPUs (AMD EPYC), summing to 22 s.", "r²SCAN+SOC single point with band energies (4 atoms, 5×5×5 k-mesh, bands at 9 k-points): 6 s on 4 vCPUs (AMD EPYC).", "r²SCAN+SOC single point with density of states (4 atoms, 12×12×12 k-mesh): 10 s on 16 vCPUs (AMD EPYC).", "Together these used 7.0 vCPU-minutes."]}}